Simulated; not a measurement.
{"formula": "Sr2MgZn2", "space_group": "Immm", "property": "orbital make-up of the electronic states", "method": {"name": "r²SCAN, with Löwdin's projections of the states", "program": "our DFT code", "known_error": "In our tests on 61 crystals, our DFT code and VASP agreed within 0.05 eV on a centre and 1 point on a share nine times in ten, but another choice of orbitals often changes a share by 10 to 60% of itself, and typically moves a centre by 0.1 eV, or by 0.3 for an early metal's d and 0.7 for a metal's p."}, "notes": ["Our DFT code projects the states on free atoms' orbitals, made orthogonal by Löwdin's method, and our own script averages over energy, so counts and shares are approximate.", "A shell's centre is the mean energy of the middle 80% of its filled states, over all its element's atoms, and its marks are the means around their 10% and 90% points. Its count includes its share of the bonds, so a formally empty shell has one too.", "In our tests against measurement (in arXiv:1505.05245 and arXiv:2007.11150), r²SCAN put the d states of Zn and Cd 1.6 to 3.2 eV too high.", "Energies are from the Fermi level, and states are counted down to −17 eV. A shell may have gaps between its marks, so its centre is a mean and needn't be a level. Weight in a distant band can pull a mark far out, and the centre too.", "Densities of states are of both spins, and are converged to about 5%, except beside narrow peaks and in dips. Those at the Fermi level are averaged over about 0.1 eV, so beside a steep edge they take in its tail.", "The empty d shell of Sr is projected on for the shares, and not for the counts.", "The d shell of Sr is wide enough to take in part of the neighbours' states, so its weight at the Fermi level can be too high."], "caution": "Some of these results are doubtful; see the notes after them.", "values": {"filled_shells": {"Zn 3d": {"electrons_per_atom": 10.0, "centre_eV": -7.32, "lower_mark_eV": -7.5, "upper_mark_eV": -7.1}}, "states_at_the_fermi_level_per_eV_per_atom": 0.51, "mean_states_per_eV_per_atom_in_ranges_from_the_fermi_level": {"−1.5 to 0 eV": 0.52, "−0.3 to 0 eV": 0.61, "0 to 0.3 eV": 0.63, "0 to 1.5 eV": 0.78}, "shares_at_the_fermi_level_percent": {"Sr 4d": 51, "the rest": 48}, "states_at_the_fermi_level_per_eV_per_atom_of_its_element": {"Sr 4d": 0.65, "Zn 3d": 0.004}}, "structure": {"cell": {"a": 4.828, "b": 6.253, "c": 9.568}, "sites": [["Sr", "4i", 0, 0, 0.2923], ["Mg", "2b", 0, 0.5, 0.5], ["Zn", "4g", 0, 0.2916, 0]], "relaxed_in": "r²SCAN", "starting_structure": "a calculated one from the Alexandria database"}, "ground_state": {"method": "r²SCAN", "program": "our DFT code", "energy_above_hull_meV_per_atom": 16, "magnetic_order": "none"}, "notes_on_the_results": {"notes": ["Within 1.5 eV of the Fermi level the density of states, per eV and atom and averaged over about 0.1 eV, is highest (1.00) at +0.90 eV. Within 1.5 eV of the Fermi level it is lowest (0.37) at the lower end of that range.", "The rest of the states lies in shells that aren't named, such as most elements' outer s, or in no orbital, as between the atoms. At the Fermi level it is so large that the named shells are a poor description. Most metals' empty p shells aren't projected on, so their neighbours' counts and shares take in part of that weight.", "The remaining notes are on the crystal's structure and ground state.", "Another structure of this formula, one from Alexandria in space group C2/c, lies 7 meV per atom below the crystal."]}, "run_times": {"this_property": ["Our DFT code, r²SCAN single point with density of states, 2 runs (5 atoms, 9×9×9 k-mesh, 17×17×17 k-mesh for the density of states): 18 to 23 s each on 16 vCPUs (AMD EPYC).", "Of these, the runs added for the analysis of the shells (methods run: r²SCAN) used 6.1 vCPU-minutes.", "Of these, the runs added for the analysis of the Fermi level (methods run: r²SCAN) used 4.8 vCPU-minutes.", "A calculation may also rest on runs that weren't added for it."]}}